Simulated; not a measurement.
{"formula": "MgMnPd2", "space_group": "P4/mmm", "property": "relaxed structure and formation energy", "method": {"name": "r²SCAN", "program": "dft", "known_error": "On magnetic metals in our tests, it missed measured formation enthalpies by 0.08 eV per atom and volumes by 2% on average. Its competing phases and elements may have used any of our builds. Put on one zero, their energies agreed within 0.13 meV per atom in nine of ten, but about one magnetic run in fifty ended in another state."}, "notes": ["DFT took every step of the relaxation. No distortion of lower symmetry was looked for, except any that an order of spins or orbitals brings, so the crystal may be unstable against one.", "The hull is built from a list of measured and predicted phases of these elements, in the same method. Most of those were relaxed by a learned potential and then loosely by DFT, which in a few left the potential's cell as it was.", "In our tests the cohesive energies of 22 transition metals missed by 0.4 eV per atom on average, and a compound carries its elements' errors in proportion.", "The states at the Fermi level are averaged over about 0.1 eV.", "The formation energy is relative to hcp Mg, antiferromagnetic δ-Mn (lower in r²SCAN than its usual form) and fcc Pd (ferromagnetic in r²SCAN, unlike the real metal; the moments lower that metal by about 10 meV per Pd atom).", "r²SCAN can give a metal moments that are too large, or that the real one lacks, and can choose the wrong order."], "caution": "Some of these results are doubtful; see the notes after them.", "structure": {"cell": {"a": 4.541, "c": 2.962}, "sites": [["Mg", "1a", 0, 0, 0], ["Mn", "1c", 0.5, 0.5, 0], ["Pd", "2e", 0, 0.5, 0.5]], "relaxed_in": "r²SCAN", "before_relaxation": {"source": "a calculated one from the Open Quantum Materials Database", "space_group": "Cmmm", "cell": {"a": 6.034, "b": 6.53, "c": 3.147}, "sites": [["Mg", "2a", 0, 0, 0], ["Mn", "2b", 0.5, 0, 0], ["Pd", "4f", 0.25, 0.25, 0.5]]}}, "values": {"formation_energy_eV_per_atom": -0.61, "energy_above_hull_meV_per_atom": 21, "cohesive_energy_eV_per_atom": 3.9, "band_gap_eV": 0.0, "states_at_fermi_level_per_eV_per_atom": 0.16, "unenhanced_sommerfeld_coefficient_mJ_per_K2_per_mol_of_atoms": 0.38, "density_g_per_cm3": 7.94, "volume_Å3_per_atom": 15.27, "magnetic_order": "antiferromagnetic", "kind_of_order_is_decided_in_this_method": true, "net_moment_μB_per_formula_unit": 0.0, "dimensions_of_bonding": 3, "is_polar": false, "nearest_neighbours_Å": {"Mg–Pd": 2.71, "Mn–Pd": 2.71}, "neighbours": {"Mg": "8 Pd at 2.71 Å and 2 Mg at 2.96 Å", "Mn": "8 Pd at 2.71 Å and 2 Mn at 2.96 Å", "Pd": "4 Mg at 2.71 Å, 4 Mn at 2.71 Å and 2 Pd at 2.96 Å"}, "shortest_distances_of_other_pairs_Å": {"Mg–Mn": 3.21}, "lowest_mixture_of_other_formulas": [{"formula": "MgPd", "space_group": "Pm-3m", "share_of_atoms": 0.5, "formation_energy_eV_per_atom": -0.717, "structure_is_from": "the Materials Project"}, {"formula": "MnPd", "space_group": "P4/mmm", "share_of_atoms": 0.5, "formation_energy_eV_per_atom": -0.544, "structure_is_from": "the Materials Project"}], "energy_above_that_mixture_meV_per_atom": 21}, "notes_on_the_results": {"notes": ["The crystal's relaxation began in space group Cmmm with 4 atoms in the primitive cell, and ended within 0.03 Å of the higher symmetry of space group P4/mmm.", "Started from a learned potential's guess instead, DFT relaxes the crystal into another form, which isn't clearly lower.", "Another structure of this formula, one from the Materials Project in space group Fm-3m, lies 20 meV per atom above the crystal.", "Its electrons could fill whole bands, but these overlap the next by at least 1.11 eV."]}, "run_times": {"relaxation_and_ground_state": ["The learned potential PET-OMat, first guess at the structure, which DFT may not use (4 atoms): 6 s on 4 vCPUs (AMD EPYC).", "r²SCAN single point, 31 runs (spin-polarised): from 9 s (4 atoms, 768 k-points, light settings) to 57 s (16 atoms, 196 k-points, light settings) on 4 vCPUs (Intel Xeon), summing to 10 min.", "r²SCAN single point, 13 runs (spin-polarised): from 6 s (16 atoms, 200 k-points, light settings) to 1.8 min (16 atoms, 832 k-points) on 16 vCPUs, summing to 5.2 min.", "r²SCAN relaxation, 15 runs (spin-polarised): from 8 s (8 atoms, 288 k-points, 8 steps) to 1.8 min (16 atoms, 832 k-points, 4 steps) on 16 vCPUs, summing to 8.0 min.", "r²SCAN relaxation (4 atoms, 216 k-points, spin-polarised, 4 steps): 19 s on 4 vCPUs (Intel Xeon).", "r²SCAN single point with band energies (8 atoms, 9×9×9 k-mesh, bands at 280 k-points, spin-polarised): 33 s on 16 vCPUs (Intel Xeon).", "Together these used 4.3 vCPU-hours."]}}